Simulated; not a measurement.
{"material": "amorphous Ge₃₇Ga₁₄Te₄₉", "family": "infrared chalcogenide glasses", "design": {"base": "Te", "second": "Ge", "second_percent": 37, "third": "Ga", "third_percent": 14, "fourth": null, "fourth_percent": 0}, "nominal_atomic_percent": {"Ga": 14.0, "Ge": 37.0, "Te": 49.0}, "method": "A learned potential (a NEP) cooled 6 melts of about 100 atoms (starting temperature 1200 K) at 0.7 K/ps, under 0.3 GPa, and another, PET-MAD, annealed them. r²SCAN+rVV10 then relaxed each glass's atoms and volume at 0 K. The melts were cooled under a load, which was chosen to bring six trial glasses near their measured densities. So fast a quench leaves more disorder than a real glass has, and the composition may really crystallise or unmix. The cells were relaxed in r²SCAN+rVV10 at one k-point, without spin, first by VASP and then more tightly by our DFT code, which moved a cell's atoms by up to 0.32 Å. The density, the neighbours, the spectrum and HSE06's levels are our DFT code's, of the cells as it left them. The moduli, the formation energy and any dielectric constant are VASP's, of the cells as VASP had left them. A cell counts as relaxed if no force is over 0.15 eV/Å. A learned potential proposes how the ions follow a strain or a field, and directions in which it slides are pinned. That can leave one cell's modulus a fifth too high. The moduli are Voigt's averages, an upper bound. Neighbours are counted within 0.4 Å of the sum of their covalent radii but not across four-membered rings, and their means are over the atoms. The mean bond length averages each kind of bond's median. The formation energy is from the elements' crystals and molecules, whose runs had their own cutoff and k-meshes, with no correction. The electrons' responses are plain r²SCAN's. The spectrum is our DFT code's, of independent electrons on a 2×2×2 mesh, with the empty bands raised by HSE06's shift. Tauc's line is fitted where α is 100,000 to 400,000 per cm. The index is at 1550 nm, from that spectrum alone. The index leaves out the defects' absorption, below the Tauc gap or under 0.25 eV in r²SCAN. A nearly gapless cell's index can be a fifth from the others'. In plain r²SCAN the mean gap of the cells is 0.45 eV at Γ, but 0.29 eV on the spectrum's mesh, so a gap at Γ can overstate a cell's band gap.", "check_against_measurements": {"summary": "Against measurements on chalcogenide films and glasses, this method's mean error, and its root-mean-square error in a change, were: density 3% low and 4% (32 cases, and 1 with no value); Young's modulus 14% low and 20% (32 cases); index 7% high and 11% (18 cases); dielectric constant κ 4% high and 24% (8 cases, and 2 with no value); Tauc gap 22% low and 29% (27 cases). Over amorphous materials of all sorts, they were 1% high and 2% for 50 bond lengths, and 1% high and 13% for 53 coordination numbers. Between like materials the Tauc gap did no better than predicting no change. There were too few cases to judge dielectric constant κ. No formation energy or thermal conductivity was compared. The check didn't have our DFT code's relaxation, spectra and levels, so the errors with those are untested.", "properties": {"density": {"bar": "met", "least_change_taken_as_resolved": "10%"}, "Young's modulus": {"bar": "missed, with an error in a change of 20%, against a bar of 13% and 44% for predicting no change", "least_change_taken_as_resolved": "22%"}, "refractive index": {"bar": "missed, with an error in a change of 11%, against a bar of 3.5% and 22% for predicting no change", "least_change_taken_as_resolved": "13%"}, "mean bond length": {"bar": "missed, with an error in a change of 2.7% among films, against a bar of 2% and 22% for predicting no change", "least_change_taken_as_resolved": "4%"}, "mean coordination number": {"bar": "missed, with an error in a change of 13% (15% among films), against a bar of 10% and 69% for predicting no change", "least_change_taken_as_resolved": "17%"}}, "failed": {"Tauc gap, between like materials": "an error in a change of 29%, against a bar of 9% and 24% for predicting no change"}}, "density_g_per_cm3": {"mean": 5.418, "standard_error": 0.026, "cells": 6}, "youngs_modulus_gpa": null, "refractive_index": null, "tauc_gap_ev": {"mean": 0.589, "standard_error": 0.026, "cells": 6}, "mean_coordination": {"mean": 3.167, "standard_error": 0.013, "cells": 6}, "mean_bond_length_angstrom": {"mean": 2.658, "standard_error": 0.004, "cells": 6}, "formation_energy_ev_per_atom": {"mean": -0.04, "standard_error": 0.004, "cells": 6}, "reuss_lower_bound_on_youngs_modulus_gpa": null, "neighbours": {"Ga": {"Ge": {"number": 0.536, "median_distance_angstrom": 2.489}, "Te": {"number": 3.417, "median_distance_angstrom": 2.653}}, "Ge": {"Ga": {"number": 0.203, "median_distance_angstrom": 2.489}, "Ge": {"number": 1.333, "median_distance_angstrom": 2.538}, "Te": {"number": 2.099, "median_distance_angstrom": 2.712}}, "Te": {"Ga": {"number": 0.976, "median_distance_angstrom": 2.653}, "Ge": {"number": 1.585, "median_distance_angstrom": 2.712}, "Te": {"number": 0.027, "median_distance_angstrom": 2.966}}}, "spectrum": {"note": "Near and below the gap it includes the defect states that so fast a quench leaves. There one cell's transition can dominate, and so coarse a mesh can exaggerate it. Points that those lowest transitions dominate are left out.", "photon_energy_ev": [0.1, 1.1, 1.6, 2.1, 2.6, 3.1, 3.6], "epsilon_2": [0.0, 5.716, 9.292, 11.427, 13.565, 15.438, 15.606]}, "each_cells_hse06_gap_between_levels_at_gamma_ev": [0.685, 0.617, 0.602, 0.882, 0.556, 0.736], "hse06_shift_of_the_spectrum_ev": 0.283, "each_cells_refractive_index": [null, 4.302, null, 4.243, 4.01, 4.33], "notes_on_the_results": {"why_null": "Values of refractive_index and each_cells_refractive_index that aren't known to be sound are left out. Values of youngs_modulus_gpa and reuss_lower_bound_on_youngs_modulus_gpa that aren't known to be sound are left out.", "remarks": ["Cell 1 gave no response to a field. As VASP had left it, its gap in r²SCAN is under 0.25 eV on the spectrum's finer mesh, which is too narrow for a finite field, and its response is left out.", "Cell 2 gave no response to a field. As VASP had left it, its ε∞ was very uneven or far too large, as a level in the gap can make it, and is left out.", "Cell 3 gave no response to a field. As VASP had left it, its gap in r²SCAN is under 0.25 eV on the spectrum's finer mesh, which is too narrow for a finite field, and its response is left out.", "Cell 4 gave no response to a field. As VASP had left it, its Born charges missed their sum rule by over 0.1 e an atom, as a stalled run's can, and it is left out.", "HSE06's highest filled and lowest empty levels at Γ may be a defect's.", "HSE06's shift is how much further apart it puts the six levels on each side of the gap, on average, than r²SCAN does.", "Tauc's line is fitted to the cells' mean r²SCAN spectrum of independent electrons, raised by HSE06's shift, where α is 100,000 to 400,000 cm⁻¹.", "The cells that have a spectrum have a mean density of 5.418 g/cm³."]}, "run_times": ["melt and quench on a learned NEP in LAMMPS, and an anneal on PET-MAD-S 1.6, 6 runs (100 atoms): 1,025 to 1,265 s each on 4 vCPUs (AMD EPYC).", "r²SCAN+rVV10 relaxation in our DFT code, 6 runs (100 atoms): 49 to 194 s each on 8 vCPUs (AMD EPYC, Intel Xeon).", "r²SCAN optical spectrum and HSE06 levels in our DFT code, 6 runs (100 atoms): 125 to 269 s each on 16 vCPUs (AMD EPYC, Intel Xeon)."]}